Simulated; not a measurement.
{"formula": "Zr0.25Y0.75B12", "space_group": "Fm-3m", "property": "random alloy", "of": {"alloy": "Zr1-xYxB12", "x": 0.75}, "method": {"name": "r²SCAN on a special quasirandom cell of 104 atoms, at 0 K and without the entropy of mixing", "program": "The DFT code, and icet 4.0 for the arrangement", "known_error": "We have no test on such alloys, and in our tests on eight alloys of two metals, the mixing energy missed the measured or fitted one by 17 meV per atom on average, and by 48 in Cu–Au."}, "notes": ["In our tests two codes' mixing energies differed by up to 1.3 meV per atom, which here would be 0.09 eV in the interaction parameter.", "Neither end member was found to have moments, and the cell was calculated without spin.", "The cell holds only 2 Zr atoms, so it is a rough stand-in for a random alloy.", "The distances are means over each shared site's 24 nearest atoms.", "The formation energy is relative to hcp Y (ferromagnetic in r²SCAN, unlike the real metal; the moments lower that metal by about 40 meV per Y atom), ω-Zr (lower in r²SCAN than its usual form) and α-rhombohedral B."], "structure": {"cell": {"a": 7.465}, "sites": [[{"Zr": 0.25, "Y": 0.75}, "4a", 0, 0, 0], ["B", "48i", 0.5, 0.1691, 0.1691]], "relaxed_in": "r²SCAN", "starting_structure": "one between the relaxed ZrB12 and YB12, both begun in the structure of ZrB12, which is a measured one from the Crystallography Open Database"}, "values": {"mixing_energy_meV_per_atom": -2.9, "interaction_parameter_eV_per_shared_site": -0.201, "formation_energy_eV_per_atom": -0.259, "density_g_per_cm3": 3.5, "volume_Å3_per_atom": 8.0, "volume_above_vegards_law_percent": 0.0, "mean_nearest_neighbour_distances_Å": {"Zr–B": 2.76, "Y–B": 2.78}}, "ground_state": {"method": "r²SCAN", "program": "dft", "energy_above_hull_meV_per_atom": 1}, "notes_on_the_results": {"notes": ["Among measured and predicted phases the hull is of YB12 (Fm-3m), B and ZrB2 (P6/mmm), and lies 4 meV per atom below the end members in this structure, from which the mixing energy is taken.", "The mixing energy takes the end members on the cell's own k-points, and would be −1.8 meV per atom with them on their usual meshes. In our tests on small cells of metals, the k-points left errors of up to 4 meV per atom in the mixing energy.", "The structure is the supercell's average, in ZrB12's symmetry, and the atoms lie up to 0.02 Å from its sites. A learned potential took the relaxation's first steps, and DFT finished it."]}, "run_times": {"this_property": ["r²SCAN single point, 4 runs (13 atoms): from 4 s (7×7×7 k-mesh, light settings) to 10 s (1,024 k-points) on 4 vCPUs, summing to 27 s.", "r²SCAN relaxation (13 atoms, 7×7×7 k-mesh, 5 steps): 6 s on 4 vCPUs (AMD EPYC).", "r²SCAN single point with band energies (13 atoms, 432 k-points, bands at 83 k-points): 6 s on 4 vCPUs (AMD EPYC).", "The learned potential PET-MAD, first guess at the structure, which DFT may not use (13 atoms): 10 s on 4 vCPUs (Intel Xeon).", "r²SCAN single point, 6 runs (13 atoms): from 3 s (7×7×7 k-mesh, spin-polarised, light settings) to 10 s (10×10×10 k-mesh) on 4 vCPUs (AMD EPYC), summing to 36 s.", "r²SCAN single point (104 atoms, 5×5×5 k-mesh): 91 s on 16 vCPUs (AMD EPYC).", "r²SCAN relaxation (13 atoms, 7×7×7 k-mesh, 5 steps): 5 s on 4 vCPUs (AMD EPYC).", "r²SCAN relaxation (104 atoms, 48 k-points, 5 steps): 92 s on 16 vCPUs (AMD EPYC).", "r²SCAN single point with band energies (13 atoms, 432 k-points, bands at 83 k-points): 9 s on 4 vCPUs (AMD EPYC).", "The learned potential PET-MAD, relaxations of the shaken end members, with the choice of their supercell (104 atoms): 73 s on 4 vCPUs (Intel Xeon).", "icet and the learned potential PET-MAD, search for a special quasirandom structure, and its relaxation to start DFT from (104 atoms): 34 s on 4 vCPUs (Intel Xeon).", "Together these used 63 vCPU-minutes.", "Its runs, timed or not, include those on its pure end members."]}}